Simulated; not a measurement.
{"formula": "SrPdPtGe2", "space_group": "I-4m2", "property": "plasma frequency and Fermi velocity", "method": {"name": "r²SCAN", "program": "The DFT code and BoltzTraP2 26.3.1", "known_error": "In our tests on 28 metals, its plasma frequencies missed the measured ones by 13% in the median and were mostly too high, most of all in the magnets Fe and FeSn, at 1.7 and 2.6 times the measured."}, "notes": ["BoltzTraP2 interpolated the bands from 180 irreducible k-points. The sums over the Fermi surface are at 300 K, without spin–orbit coupling. The plasma frequency is Drude's, unscreened. All electrons are taken to have one mean free path λ, which isn't calculated. Correlations that make electrons heavier are left out."], "caution": "The crystal's structure or ground state is in some doubt; see the notes after the results.", "structure": {"cell": {"a": 4.4, "c": 10.325}, "sites": [["Sr", "2a", 0, 0, 0], ["Pd", "2c", 0, 0.5, 0.25], ["Pt", "2d", 0, 0.5, 0.75], ["Ge", "4e", 0, 0, 0.3692]], "relaxed_in": "r²SCAN", "starting_structure": "a calculated one from the Alexandria database"}, "values": {"plasma_frequency_eV": 5.15, "rms_fermi_velocity_1e5_m_per_s": 6.26, "resistivity_times_mean_free_path_1e-16_ohm_m2": 12.0, "lowest_plasma_frequency_eV": 4.95, "highest_plasma_frequency_eV": 5.25, "resistivity_times_mean_free_path_along_best_axis_1e-16_ohm_m2": 10.9, "resistivity_times_mean_free_path_along_worst_axis_1e-16_ohm_m2": 15.1}, "ground_state": {"method": "r²SCAN", "program": "dft", "energy_above_hull_meV_per_atom": 35, "magnetic_order": "none"}, "notes_on_the_results": {"notes": ["The plasma frequency is 5.25 eV in the ab plane and 4.95 along c, with a root mean square of 5.15. On their own k-mesh, these sums have 0.52 states per eV and atom at the Fermi level.", "The resistivity times λ is 10.9 × 10⁻¹⁶ Ω m² in the ab plane and 15.1 along c, with a harmonic mean of 12.0.", "The remaining notes are on the crystal's structure and ground state.", "The crystal lies 35 meV per atom above another structure of this formula, one built by analogy with a form of LaPdPtGe₂, in space group P4/nmm."]}, "run_times": {"this_property": ["r²SCAN single point with band energies, 3 runs (5 atoms, 512 k-points): from 13 s (bands at 89 k-points) to 29 s (bands at 320 k-points) on 4 vCPUs (AMD EPYC), summing to 60 s.", "BoltzTraP2, band interpolation and Boltzmann transport, 2 runs (5 atoms, 4 bands): 13 s (89 irreducible k-points) and 13 s (180 irreducible k-points) on 4 vCPUs (AMD EPYC).", "Together these used 5.7 vCPU-minutes."]}}